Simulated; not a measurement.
{"formula": "Rb2P2S6", "space_group": "Immm", "property": "Seebeck coefficient against doping and temperature", "of": {"carriers": "holes"}, "method": {"name": "Boltzmann equation at a constant relaxation time, on HSE06's bands with spin–orbit coupling, as our own script fitted them to its levels and r²SCAN's", "program": "The DFT code and BoltzTraP2 26.3.1", "known_error": "In our only tests with gaps over 1 eV in r²SCAN, on three oxides and TiCoSb, whose gaps reach 2.2 eV, it fell short of all 14 measured coefficients, typically by a third."}, "notes": ["BoltzTraP2 interpolated the bands from 159 k-points that symmetry leaves distinct, and misses further points near the edges by about 1 meV.", "Each mass is that of one parabolic band with as many holes and the same conductivity or Seebeck coefficient.", "The values without an axis are for grains of all orientations side by side.", "While one sign of carrier conducts, the coefficient depends on how the relaxation time changes with energy, and not on its length. The second set of values has scattering in proportion to the density of states, which in doped crystals missed measurements by more, nearly always falling short, and sometimes had the wrong sign.", "The highest power factor is sought among the dopings of 10¹⁷ to 10²¹ per cm³ that give the coefficient the carriers' own sign, and leave the Fermi level within 0.5 eV of the gap.", "Doping only moves the Fermi level in the static crystal's bands, which is crude at 10²¹ per cm³. Phonon drag and polarons are left out, and whether the crystal can be so doped or so heated isn't calculated.", "The remaining notes are on the crystal's structure and ground state.", "The gap in r²SCAN+rVV10 is typically 20 to 30% too narrow, by our tests."], "values": {"net_doping_per_cm3": [1e+18, 1e+19, 1e+20, 1e+21], "seebeck_coefficient_microvolt_per_K": {"300 K": [627, 429, 232, 55], "600 K": [689, 491, 293, 105], "900 K": [732, 534, 336, 147]}, "seebeck_coefficient_with_scattering_by_density_of_states_microvolt_per_K": {"300 K": [604, 407, 215, 44], "600 K": [667, 469, 271, 72], "900 K": [698, 499, 301, 100]}, "seebeck_coefficient_by_axis_microvolt_per_K": {"a": {"300 K": [628, 430, 233, 57], "600 K": [693, 494, 297, 110], "900 K": [736, 538, 340, 151]}, "b": {"300 K": [629, 431, 234, 57], "600 K": [698, 500, 303, 124], "900 K": [758, 560, 363, 184]}, "c": {"300 K": [624, 426, 228, 47], "600 K": [680, 482, 284, 91], "900 K": [719, 520, 322, 130]}}, "conductivity_over_relaxation_time_1e18_per_ohm_m_s": {"300 K": [0.025, 0.25, 2.4, 21], "600 K": [0.022, 0.22, 2.2, 19], "900 K": [0.018, 0.18, 1.8, 16]}, "conductivity_over_relaxation_time_by_axis_1e18_per_ohm_m_s": {"a": {"300 K": [0.049, 0.49, 4.8, 43], "600 K": [0.044, 0.44, 4.4, 39], "900 K": [0.038, 0.38, 3.7, 33]}, "b": {"300 K": [0.0027, 0.027, 0.26, 2.4], "600 K": [0.0024, 0.024, 0.24, 2.2], "900 K": [0.0022, 0.022, 0.22, 2.0]}, "c": {"300 K": [0.022, 0.22, 2.2, 18], "600 K": [0.019, 0.19, 1.9, 15], "900 K": [0.015, 0.15, 1.5, 12]}}, "fermi_level_below_the_valence_band_top_eV": {"300 K": [-0.13, -0.07, 0.0, 0.12], "600 K": [-0.31, -0.19, -0.06, 0.11], "900 K": [-0.51, -0.33, -0.14, 0.07]}, "conductivity_mass_in_electron_masses": {"300 K": [1.1, 1.1, 1.2, 1.3], "600 K": [1.3, 1.3, 1.3, 1.5], "900 K": [1.5, 1.5, 1.6, 1.8]}, "seebeck_mass_in_electron_masses": {"300 K": [2.8, 2.8, 2.7, 1.8], "600 K": [2.3, 2.3, 2.2, 1.9], "900 K": [2.1, 2.1, 2.1, 2.0]}, "highest_power_factor_over_relaxation_time_1e10_W_per_m_K2_s": {"300 K": 15, "600 K": 26, "900 K": 35}, "doping_at_that_power_factor_per_cm3": {"300 K": 2e+20, "600 K": 4e+20, "900 K": 7e+20}, "seebeck_coefficient_at_that_power_factor_microvolt_per_K": {"300 K": 171, "600 K": 176, "900 K": 176}, "gap_of_these_bands_eV": 2.74}, "structure": {"cell": {"a": 6.932, "b": 8.335, "c": 9.225}, "sites": [["Rb", "4g", 0, 0.2632, 0], ["P", "4i", 0, 0, 0.34], ["S", "4h", 0, 0.1876, 0.5], ["S", "8m", 0.2445, 0, 0.2304]], "relaxed_in": "r²SCAN+rVV10", "starting_structure": "a calculated one from the Materials Project"}, "ground_state": {"method": "r²SCAN+rVV10", "program": "dft", "energy_above_hull_meV_per_atom": 0, "magnetic_order": "none"}, "notes_on_the_results": {"notes": ["The bands are r²SCAN's, corrected by a fit to HSE06's own levels at 47 k-points. Near the edges the fit misses a point that is left out of it by about 1 meV, on average.", "The bands have a gap of 2.74 eV, against a gap of 2.01 eV in r²SCAN with spin–orbit coupling.", "Within 0.3 eV of their top, the valence bands have maxima at a point near k = (0, 0.01, 0.32) (2 valleys), at Γ (one valley, 0.22 eV lower) and at Γ (one valley, 0.26 eV lower). Here k is in the reciprocal axes of the conventional cell. Valleys with a barrier of under 15 meV between them count as one."]}, "run_times": {"this_property": ["r²SCAN single point, 2 runs (10 atoms): 4 s (45 k-points) and 7 s (144 k-points) on 4 vCPUs (AMD EPYC).", "r²SCAN single point with band energies, 2 runs (10 atoms, 45 k-points): 7 s (bands at 53 k-points) and 7 s (bands at 16 k-points) on 4 vCPUs (AMD EPYC).", "r²SCAN+SOC single point with band energies, 5 runs (10 atoms, 45 k-points): from 7 s (bands at 8 k-points) to 22 s (bands at 98 k-points) on 16 vCPUs (AMD EPYC), summing to 63 s.", "Gaussian-process model of a hybrid's correction to the bands, 3 runs: 1 to 2 s each on 4 vCPUs (AMD EPYC), summing to 5 s.", "HSE06+SOC single point with band energies, 2 runs (10 atoms, 3×3×3 k-mesh, light settings): 54 s (bands at 22 k-points) and 54 s (bands at 17 k-points) on 16 vCPUs (AMD EPYC).", "BoltzTraP2, band interpolation and Boltzmann transport (10 atoms, 10 bands, 159 irreducible k-points): 7 s on 4 vCPUs (AMD EPYC).", "BoltzTraP2, band interpolation and search for valleys (10 atoms, 10 bands, 159 irreducible k-points): 2 s on 4 vCPUs (AMD EPYC).", "Together these used 48 vCPU-minutes."]}}